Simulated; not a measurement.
{"formula": "Bi3Te", "space_group": "Pmm2", "property": "optical response and colour of a metal", "method": {"name": "r²SCAN+rVV10", "program": "dft", "known_error": "In our tests on 21 metals, its reflectance near 633 nm missed the measured one by 4 percentage points in the median, but by 19 to 28 in copper, TiN and AuAl₂, and in an earlier test by 38 in VN."}, "notes": ["The spectrum is that of independent particles, without local fields or spin–orbit coupling. The free electrons' damping isn't calculated, but taken as 0.1 eV. The transitions between bands are smeared by 0.1 eV, and their lifetimes, which would smooth peaks and dips, are left out.", "A reflectance is a flat surface's at normal incidence, and the colour is that of its mirror reflection in daylight. They and ε are means over polarisations. The film is free-standing and has that mean ε, and the sunlight is AM1.5G. The sphere is far smaller than the wavelength, and a value for a range is a mean over photon energy.", "The lowest plasmon is taken as the first energy at which ε₁ rises through zero with an ε₂ under 2, or under 5 if that zero is sharp. The strongest peak of energy loss can lie far higher."], "caution": "The crystal's structure or ground state is in some doubt; see the notes after the results.", "values": {"unscreened_plasma_energy_of_free_electrons_eV": 7.61, "least_unscreened_plasma_energy_over_polarisations_eV": 7.13, "polarisation_of_plasmon_and_onset": "along b", "lowest_plasmon_eV": 5.39, "interband_onset_eV": null, "reflectance_percent": {"450 nm": 88, "550 nm": 87, "633 nm": 89, "650 nm": 90}, "permittivity_at_633_nm": {"ε1": -31, "ε2": 11}, "interband_ε2": {"0.5 eV": 96, "0.75 eV": 122, "1 eV": 86, "1.25 eV": 41, "1.5 eV": 21, "2 eV": 9.6, "3 eV": 3.2, "5 eV": 0.86}, "plasmonic_quality_−ε1/ε2_at_633_nm": 2.9, "colour_CIELAB": {"L*": 95, "a*": 1, "b*": -1, "C*": 1}, "sunlight_absorbed_by_an_opaque_piece_percent": 11, "daylight_through_a_10_nm_film_percent": 22, "width_of_hyperbolic_range_eV": 0.0, "absorption_of_a_small_sphere_in_water_um2_per_um3": {"400 to 700 nm": 5.7, "700 to 1350 nm": 0.94}, "mean_interband_ε2_from_800_to_2500_nm": 73}, "structure": {"cell": {"a": 4.472, "b": 6.456, "c": 4.671}, "sites": [["Bi", "1a", 0, 0, 0], ["Bi", "1b", 0, 0.5, 0.0265], ["Bi", "1c", 0.5, 0, 0.5391], ["Te", "1d", 0.5, 0.5, 0.5271]], "relaxed_in": "r²SCAN+rVV10", "starting_structure": "a calculated one from the Alexandria database"}, "ground_state": {"method": "r²SCAN+rVV10", "program": "dft", "energy_above_hull_meV_per_atom": 93, "magnetic_order": "none"}, "notes_on_the_results": {"notes": ["The free electrons' plasma energy is 7.61 eV (7.1 along a, 8.3 along b and 7.4 along c). The plasmon is given for light polarised along b, where the crystal conducts best. With the transitions between bands, the lowest plasmon lies at 5.39 eV, where that polarisation's ε₁ rises through zero and ε₂, with the free electrons' part, is 0.83. By axis, the lowest plasmons are: 5.31 eV along a, 5.39 eV along b and 5.55 eV along c.", "Up to 8 eV, the mean ε₂ of the transitions between bands has local peaks of 129 at 0.8 eV and 6.9 at 6.6 eV. For light polarised along b, the ε₂ of the transitions between bands is already over 1 at 0.3 eV, the lowest energy that is looked at, so no onset is given. But it falls under 1 higher up. Counting only energies below 5 eV, it stays there longest from 3.90 eV, and that stretch ends at 5.61 eV. A clear window, in which it stays under 1 just above the plasmon, is looked for only where the plasmon lies under 5 eV.", "Between 0.5 and 5 eV, a small sphere of it in water absorbs with its most prominent peak at 4.48 eV, where its cross-section for each volume is 494 μm² per μm³ and ε is −3.5 + 0.73i for the polarisation that absorbs most. The sphere's plasmon needs ε₁ near −3.5 and a small ε₂.", "From 5.32 eV to 5.55 eV, ε₁ is negative for one polarisation and positive for another, and that is the widest of several such stretches. But to count as hyperbolic it has to be larger in size than ε₂ in both, and no such range is 0.05 eV wide. Within that stretch it comes nearest at 5.44 eV, where ε is 0.45 + 1.5i along a, 0.20 + 0.83i along b and −0.37 + 1.3i along c.", "The remaining notes are on the crystal's structure and ground state.", "Spin–orbit coupling takes the ground state's density of states at the Fermi level from 0.73 to 0.57 per eV per atom. So large a change may come from a sharp peak, and is then unreliable."]}, "run_times": {"this_property": ["r²SCAN+rVV10 single point with independent-particle optics (4 atoms, 420 k-points, 37 empty bands): 19 min on 4 vCPUs (AMD EPYC)."]}}